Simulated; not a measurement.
{"formula": "PtCu3", "space_group": "I4/mmm", "property": "relaxed structure and formation energy", "method": {"name": "r²SCAN", "program": "our DFT code", "known_error": "On alloys and other crystals with few anions or none in our tests, it missed measured formation enthalpies by 0.05 eV per atom and volumes by 1.5% on average. Its competing phases and elements may have used any of our builds. Put on one zero, their energies agreed within 0.13 meV per atom in nine of ten, but about one magnetic run in fifty ended in another state."}, "notes": ["A learned potential took the relaxation's first steps, and DFT finished it. No distortion of lower symmetry was looked for, except any that an order of spins or orbitals brings, so the crystal may be unstable against one.", "The values with spin–orbit coupling rest on a further run, with no atom moved. All the others leave it out. In our tests on six compounds, our DFT code and VASP differed by 0.01 eV per atom on average in the coupling's effect on the formation energy.", "The hull is built from a list of measured and predicted phases of these elements, in the same method. Most of those were relaxed by a learned potential and then loosely by DFT, which in a few left the potential's cell as it was.", "In our tests the cohesive energies of 22 transition metals missed by 0.4 eV per atom on average, and a compound carries its elements' errors in proportion.", "The states at the Fermi level are averaged over about 0.1 eV.", "A label such as Cu1 counts that element's sites, in the structure's order.", "The formation energy is relative to fcc Pt and fcc Cu."], "caution": "Some of these results are doubtful; see the notes after them.", "structure": {"cell": {"a": 3.72, "c": 14.45}, "sites": [["Pt", "4e", 0, 0, 0.1248], ["Cu", "4c", 0, 0.5, 0], ["Cu", "4d", 0, 0.5, 0.25], ["Cu", "4e", 0, 0, 0.3743]], "relaxed_in": "r²SCAN", "before_relaxation": {"source": "a calculated one from the Alexandria database", "space_group": "I4/mmm", "cell": {"a": 3.77, "c": 14.56}, "sites": [["Pt", "4e", 0, 0, 0.1249], ["Cu", "4c", 0, 0.5, 0], ["Cu", "4d", 0, 0.5, 0.25], ["Cu", "4e", 0, 0, 0.3743]]}}, "values": {"formation_energy_eV_per_atom": -0.156, "energy_above_hull_meV_per_atom": 0, "cohesive_energy_eV_per_atom": 4.5, "band_gap_eV": 0.0, "states_at_fermi_level_per_eV_per_atom": 0.29, "unenhanced_sommerfeld_coefficient_mJ_per_K2_per_mol_of_atoms": 0.68, "density_g_per_cm3": 12.81, "volume_Å3_per_atom": 12.5, "magnetic_order": "none", "formation_energy_with_spin_orbit_eV_per_atom": -0.146, "band_gap_with_spin_orbit_eV": 0.0, "states_at_fermi_level_with_spin_orbit_per_eV_per_atom": 0.29, "dimensions_of_bonding": 3, "is_polar": false, "nearest_neighbours_Å": {"Cu–Cu": 2.59, "Pt–Cu": 2.59}, "neighbours": {"Pt": "12 Cu (8 at 2.59 and 4 at 2.63 Å) [cuboctahedron]", "Cu1": "4 Pt at 2.59 Å and 8 Cu (4 at 2.60 and 4 at 2.63 Å) [cuboctahedron]", "Cu2": "8 Cu (4 at 2.59 and 4 at 2.63 Å) and 4 Pt at 2.59 Å [cuboctahedron]", "Cu3": "8 Cu (4 at 2.59 and 4 at 2.60 Å) and 4 Pt at 2.63 Å [cuboctahedron]"}, "shortest_distances_of_other_pairs_Å": {"Pt–Pt": 3.61}, "lowest_mixture_of_other_formulas": [{"formula": "Pt3Cu8", "space_group": "C2/m", "share_of_atoms": 0.846, "formation_energy_eV_per_atom": -0.146, "structure_is_from": "Alexandria"}, {"formula": "PtCu7", "space_group": "Fm-3m", "share_of_atoms": 0.154, "formation_energy_eV_per_atom": -0.088, "structure_is_from": "Alexandria"}], "energy_above_that_mixture_meV_per_atom": -19}, "measured": ["Measured on Cu3Pt (disordered fcc (A1), Fm-3m): band gap 0 eV (metallic, no gap).", "Measured on Cu3Pt (Pm-3m): formation enthalpy -43.2 kJ/mol."], "notes_on_the_results": {"notes": ["Another structure of this formula, one built by analogy with a form of PdCu₃, in space group P4/mmm, lies 4 meV per atom below the crystal, which counts as a tie, and has nearly the same volume.", "Another structure of this formula, one from the Materials Project in space group Pm-3m, lies 2 meV per atom below the crystal, which counts as a tie, and has nearly the same volume.", "No lower state came from starting with parallel spins.", "Its electrons could fill whole bands, but these overlap the next by at least 1.35 eV."]}, "run_times": {"relaxation_and_ground_state": ["The learned potential PET-MAD, first guess at the structure, which DFT may not use (8 atoms): 13 s on 4 vCPUs (AMD EPYC).", "Our DFT code, r²SCAN single point, 5 runs (8 atoms): from 7 s (400 k-points, light settings) to 15 s (1,125 k-points) on 4 vCPUs (AMD EPYC), summing to 53 s.", "Our DFT code, r²SCAN relaxation (8 atoms, 400 k-points, 6 steps): 16 s on 4 vCPUs (AMD EPYC).", "Our DFT code, r²SCAN relaxation (8 atoms, 1,125 k-points, 5 steps): 10 s on 16 vCPUs (AMD EPYC).", "Our DFT code, r²SCAN single point with band energies (8 atoms, 512 k-points, bands at 184 k-points): 22 s on 4 vCPUs (AMD EPYC).", "Our DFT code, r²SCAN single point with density of states (8 atoms, 243 k-points, 1,944-point k-mesh for the density of states): 11 s on 4 vCPUs (AMD EPYC).", "Our DFT code, r²SCAN+SOC single point with density of states (8 atoms, 243 k-points, 1,944-point k-mesh for the density of states): 16 s on 16 vCPUs (AMD EPYC).", "Together these used 15 vCPU-minutes."]}}